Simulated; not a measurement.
{"formula": "Ag2CdSnS4", "space_group": "I-42m", "property": "Seebeck coefficient against doping and temperature", "of": {"carriers": "holes"}, "method": {"name": "Boltzmann equation at a constant relaxation time, on r²SCAN's bands with spin–orbit coupling and without rVV10", "program": "The DFT code and BoltzTraP2 26.3.1", "known_error": "In our tests on 18 doped crystals with gaps under 1 eV in r²SCAN, it missed 76 measured coefficients by 24 μV/K in the median, and nine in ten by under 100."}, "notes": ["BoltzTraP2 interpolated the bands from 127 k-points that symmetry leaves distinct, and misses further points near the edges by about 1 meV.", "Each mass is that of one parabolic band with as many holes and the same conductivity or Seebeck coefficient. Those are of the holes alone, and count the undoped crystal's own among them.", "The values without an axis are for grains of all orientations side by side.", "While one sign of carrier conducts, the coefficient depends on how the relaxation time changes with energy, and not on its length. The second set of values has scattering in proportion to the density of states, which in doped crystals missed measurements by more, nearly always falling short, and sometimes had the wrong sign.", "Doping only moves the Fermi level in the static crystal's bands, which is crude at 10²¹ per cm³. Phonon drag and polarons are left out, and whether the crystal can be so doped or so heated isn't calculated.", "The remaining notes are on the crystal's structure and ground state.", "r²SCAN+rVV10 puts Cu's and Ag's filled d levels too high, so such a compound's gap is typically 0.6 to 1.1 eV too narrow, and can close."], "caution": "Some of these results are doubtful; see the notes after them.", "values": {"net_doping_per_cm3": [1e+18, 1e+19, 1e+20, 1e+21], "seebeck_coefficient_microvolt_per_K": {"300 K": [552, 357, 182, 74], "600 K": [648, 479, 288, 136], "900 K": [-107, 485, 353, 177]}, "seebeck_coefficient_with_scattering_by_density_of_states_microvolt_per_K": {"300 K": [430, 244, 108, 13], "600 K": [-5, 363, 190, 50], "900 K": [-367, -274, 226, 92]}, "seebeck_coefficient_by_axis_microvolt_per_K": {"a": {"300 K": [554, 360, 186, 77], "600 K": [654, 485, 294, 141], "900 K": [-101, 492, 360, 183]}, "c": {"300 K": [548, 352, 174, 66], "600 K": [637, 466, 275, 121], "900 K": [-121, 468, 338, 163]}}, "conductivity_over_relaxation_time_1e18_per_ohm_m_s": {"300 K": [0.029, 0.29, 2.8, 24], "600 K": [0.026, 0.25, 2.5, 21], "900 K": [0.11, 0.23, 2.1, 19]}, "conductivity_over_relaxation_time_by_axis_1e18_per_ohm_m_s": {"a": {"300 K": [0.029, 0.29, 2.8, 25], "600 K": [0.027, 0.26, 2.6, 23], "900 K": [0.12, 0.24, 2.2, 21]}, "c": {"300 K": [0.03, 0.29, 2.8, 21], "600 K": [0.025, 0.24, 2.3, 18], "900 K": [0.1, 0.2, 1.9, 16]}}, "undoped_seebeck_coefficient_microvolt_per_K": {"600 K": -383, "900 K": -254}, "undoped_seebeck_coefficient_with_scattering_by_density_of_states_microvolt_per_K": {"600 K": -515, "900 K": -330}, "undoped_seebeck_coefficient_by_axis_microvolt_per_K": {"a": {"600 K": -385, "900 K": -250}, "c": {"600 K": -377, "900 K": -262}}, "undoped_conductivity_over_relaxation_time_1e18_per_ohm_m_s": {"600 K": 0.01, "900 K": 0.15}, "undoped_conductivity_over_relaxation_time_by_axis_1e18_per_ohm_m_s": {"a": {"600 K": 0.011, "900 K": 0.16}, "c": {"600 K": 0.0093, "900 K": 0.14}}, "undoped_carriers_of_each_sign_per_cm3": {"600 K": 5.4e+16, "900 K": 9.2e+17}, "fermi_level_below_the_valence_band_top_eV": {"300 K": [-0.09, -0.02, 0.05, 0.19], "600 K": [-0.25, -0.13, -0.01, 0.16], "900 K": [-0.42, -0.27, -0.09, 0.12]}, "conductivity_mass_in_electron_masses": {"300 K": [0.97, 0.98, 1.0, 1.2], "600 K": [1.1, 1.1, 1.1, 1.3], "900 K": [1.3, 1.3, 1.3, 1.5]}, "seebeck_mass_in_electron_masses": {"300 K": [1.6, 1.6, 1.8, 2.5], "600 K": [2.1, 2.1, 2.2, 2.6], "900 K": [2.4, 2.4, 2.4, 2.6]}, "highest_power_factor_over_relaxation_time_1e10_W_per_m_K2_s": {"300 K": 13, "600 K": 39, "900 K": 59}, "doping_at_that_power_factor_per_cm3": {"300 K": 1e+21, "600 K": 1e+21, "900 K": 1e+21}, "seebeck_coefficient_at_that_power_factor_microvolt_per_K": {"300 K": 74, "600 K": 136, "900 K": 177}, "with_a_coefficient_of_at_least_100_microvolt_per_K": {"highest_power_factor_over_relaxation_time_1e10_W_per_m_K2_s": {"300 K": 11}, "doping_at_that_power_factor_per_cm3": {"300 K": 4e+20}, "seebeck_coefficient_at_that_power_factor_microvolt_per_K": {"300 K": 101}}, "gap_of_these_bands_eV": 0.63}, "structure": {"cell": {"a": 5.705, "c": 11.887}, "sites": [["Ag", "4d", 0, 0.5, 0.25], ["Cd", "2a", 0, 0, 0], ["Sn", "2b", 0, 0, 0.5], ["S", "8i", 0.24, 0.24, 0.3784]], "relaxed_in": "r²SCAN+rVV10", "starting_structure": "a calculated one from the Alexandria database"}, "ground_state": {"method": "r²SCAN+rVV10", "program": "dft", "energy_above_hull_meV_per_atom": 13, "magnetic_order": "none"}, "notes_on_the_results": {"notes": ["The undoped crystal's own electrons and holes change the coefficient by 10 μV/K or more up to 10¹⁸ per cm³ at 600 K and up to 10¹⁹ at 900 K, and the second set's often at heavier doping and lower temperature too. Those values, of which some even have their sign reversed, hang on the gap, and on giving electrons and holes the same relaxation time. r²SCAN usually makes a gap too narrow. HSE06 gives these bands a gap of 1.31 eV.", "The bands have a gap of 0.63 eV, against a gap of 0.65 eV without spin–orbit coupling.", "Within 0.3 eV of their top, the valence bands have maxima at Γ (one valley), at Γ (one valley, 0.05 eV lower) and at the zone-boundary point k = (0.5, 0.5, 0) (one valley, 0.24 eV lower). Here k is in the reciprocal axes of the conventional cell. Valleys with a barrier of under 15 meV between them count as one.", "The undoped values hang on the gap, and the coefficient above all on the assumption that electrons and holes have the same relaxation time. At 600 K they hold only for a perfect crystal, since a real one's defects can outnumber so few carriers. At 300 K the gap is too wide for the sums to give them.", "The highest power factor is sought among the dopings of 10¹⁷ to 10²¹ per cm³ that give the coefficient the carriers' own sign, and leave the Fermi level within 0.5 eV of the gap. At 300, 600 and 900 K it is still rising at one of those limits. At 300 K its coefficient is under 100 μV/K in size, so the carriers' own conduction of heat would leave a poor thermoelectric.", "The remaining notes are on the crystal's structure and ground state.", "Another structure of this formula, one from OQMD in space group Pc, lies 7 meV per atom below the crystal."]}, "run_times": {"this_property": ["r²SCAN single point, 2 runs (8 atoms): 8 s (75 k-points) and 12 s (200 k-points) on 4 vCPUs (AMD EPYC).", "r²SCAN single point with band energies, 2 runs (8 atoms, 147 k-points): 12 s (bands at 3 k-points) and 25 s (bands at 70 k-points) on 4 vCPUs (AMD EPYC).", "r²SCAN+SOC single point with band energies, 4 runs (8 atoms, 5×5×5 k-mesh): from 12 s (bands at 12 k-points) to 24 s (bands at 77 k-points) on 16 vCPUs (AMD EPYC), summing to 68 s.", "BoltzTraP2, band interpolation and Boltzmann transport (8 atoms, 10 bands, 127 irreducible k-points): 8 s on 4 vCPUs (AMD EPYC).", "BoltzTraP2, band interpolation and search for valleys (8 atoms, 10 bands, 127 irreducible k-points): 8 s on 4 vCPUs (AMD EPYC).", "Together these used 23 vCPU-minutes."]}}